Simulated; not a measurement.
{"formula": "Ta2VSe6", "space_group": "C2/m", "property": "one free layer's structure and bands, and the energy to peel it off the crystal", "method": {"name": "r²SCAN+rVV10, with HSE06 for the gap that is marked so", "program": "dft", "known_error": "Layers with moments or a Hubbard U are all but untested against measurement, and in our tests of r²SCAN+rVV10 on others its exfoliation energies lay within the wide scatter of measurements for three crystals and 35% under the one measurement for a fourth, the gaps of 11 monolayers were on average a fifth narrower than tunnelling spectra give on a substrate (which itself narrows them), and the ionisation energies of three dichalcogenides were within 0.15 eV of the usual values on a substrate, so that with the narrow gaps their affinities came out 0.4 to 0.6 eV too large, while wide-gap BN's ionisation energy was 1.5 eV too small. Those tests were all without HSE06."}, "notes": ["The gap is called direct or indirect in the zone of the layer's magnetic cell.", "Here k is in the reciprocal vectors of the layer's cell.", "The layer's other figures leave out spin–orbit coupling.", "The free layer keeps the order of spins that it has within the crystal, and no other was tried.", "The crystal's spins or orbitals distort it. The bulk structure given here averages that out, but the layer keeps it, and its strain and contacts are counted from the distorted crystal.", "The shortest contact between the crystal's layers is Se–Se.", "The layer was relaxed with about 14 Å of vacuum between its images, keeping its symmetry, and wasn't tested for distortions or unstable vibrations. Its cell is converged to about 0.3% by its stress, with any steps made between relaxations in fixed cells.", "The space group and the ground state are the bulk crystal's, as are the sizes of the errors in the later notes, though their warnings about the method hold for the layer too.", "The remaining notes are on the crystal's structure and ground state.", "Without a U, r²SCAN+rVV10 can turn an insulating sulfide or selenide with moments into a metal, as r²SCAN did GaV₄S₈ in our tests, though most such metals had no gap in HSE06 either.", "r²SCAN+rVV10 can give a metal moments that are too large, or that the real one lacks, and can choose the wrong order."], "caution": "Some of these results are doubtful; see the notes after them.", "values": {"exfoliation_energy_meV_per_Å2": 20.2, "exfoliation_energy_meV_per_atom": 73, "exfoliation_energy_from_a_better_stacking_meV_per_Å2": 21.8, "layer_band_gap_eV": 0.11, "layer_gap_is_direct": false, "layer_least_direct_gap_eV": 0.36, "layer_valence_top_at": "k = (0.5, 0)", "layer_conduction_bottom_at": "a point near k = (0.07, −0.26)", "layer_band_gap_hse06_eV": 0.64, "layer_band_gap_with_spin_orbit_eV": 0.12, "layer_ionisation_energy_eV": 5.32, "layer_electron_affinity_eV": 5.21, "layer_magnetic_order": "antiferromagnetic", "layer_thickness_between_outermost_nuclei_Å": 3.32, "layer_strain_when_freed_percent": {"least": 0.1, "greatest": 0.2}, "layer_spacing_in_the_crystal_Å": 6.36, "shortest_contact_between_layers_Å": 3.75}, "structure": {"free_layer": {"layer_group_in_its_standard_setting": "p-1", "cell": {"a": 7.068, "b": 9.358, "gamma": 100.53}, "columns": ["element", "x", "y", "height_Å", "moment_within_its_sphere_μB"], "atoms": [["Ta", 0.3123, 0.306, -0.101, 0.02], ["Ta", 0.8123, 0.306, -0.101, -0.02], ["Ta", 0.1877, 0.694, 0.101, -0.02], ["Ta", 0.6877, 0.694, 0.101, 0.02], ["V", 0.0, 0.0, 0.0, 1.98], ["V", 0.5, 0.0, 0.0, -1.98], ["Se", 0.274, 0.103, -1.658, 0.0], ["Se", 0.774, 0.103, -1.658, 0.0], ["Se", 0.4468, 0.7805, -1.584, 0.01], ["Se", 0.9468, 0.7805, -1.584, -0.01], ["Se", 0.1104, 0.4477, -1.484, -0.01], ["Se", 0.6104, 0.4477, -1.484, 0.01], ["Se", 0.3896, 0.5523, 1.484, 0.01], ["Se", 0.8896, 0.5523, 1.484, -0.01], ["Se", 0.0532, 0.2195, 1.584, -0.01], ["Se", 0.5532, 0.2195, 1.584, 0.01], ["Se", 0.226, 0.897, 1.658, 0.0], ["Se", 0.726, 0.897, 1.658, 0.0]], "relaxed_in": "r²SCAN+rVV10"}, "bulk_crystal": {"cell": {"a": 16.34, "b": 3.529, "c": 7.545, "beta": 108.63}, "sites": [["Ta", "4i", 0.3499, 0, 0.6862], ["V", "2a", 0, 0, 0], ["Se", "4i", 0.1649, 0, 0.0792], ["Se", "4i", 0.1719, 0, 0.577], ["Se", "4i", 0.5059, 0, 0.7521]], "relaxed_in": "r²SCAN+rVV10", "starting_structure": "a calculated one from the Alexandria database"}}, "ground_state": {"method": "r²SCAN+rVV10", "program": "dft", "energy_above_hull_meV_per_atom": 0, "magnetic_order": "antiferromagnetic"}, "notes_on_the_results": {"notes": ["By an estimate from runs of rigid layers, the crystal would gain 1.7 meV/Å² by sliding its layers to another stacking.", "Where the edges lie is less sure than the gap, since other valleys may come close.", "In HSE06, by the DFT code, at the same positions and without spin–orbit coupling, the layer's gap is 0.64 eV. The crystal's gap in HSE06 is 0.32 eV.", "In the DFT code's r²SCAN+rVV10, the layer's gap is 0.12 eV with spin–orbit coupling and 0.11 eV without. The run with the coupling was started with the spins along the layer's normal.", "The cell given is the layer's magnetic one, with 2 times the area of its chemical cell.", "r²SCAN can give a metal moments that the real one lacks, so the layer's may be false, and so may the gap that it has with them.", "The remaining notes are on the crystal's structure and ground state.", "In its magnetic order, a distortion strains the crystal by up to 0.3% and shifts atoms by up to 0.07 Å, which is averaged out in the structure that is given."]}, "run_times": {"this_property": ["r²SCAN+rVV10 single point, 11 runs (18 atoms, spin-polarised): from 14 s (20 k-points, cell with vacuum) to 2.1 min (528 k-points) on 16 vCPUs (AMD EPYC), summing to 18 min.", "r²SCAN+rVV10 relaxation in a fixed cell, 5 runs (18 atoms, 48 k-points, spin-polarised, cell with vacuum): from 43 s (5 steps) to 51 s (6 steps) on 16 vCPUs (AMD EPYC), summing to 4.0 min.", "r²SCAN+rVV10 single point with band energies, 9 runs (18 atoms, spin-polarised, cell with vacuum): from 28 s (12 k-points, bands at 16 k-points) to 2.7 min (20 k-points, bands at 120 k-points) on 16 vCPUs (AMD EPYC), summing to 16 min.", "HSE06 single point with band energies, 5 runs (18 atoms, spin-polarised): from 87 s (48 k-points, bands at 6 k-points) to 2.6 min (6 k-points, bands at 20 k-points, cell with vacuum) on 32 vCPUs (AMD EPYC), summing to 10 min.", "PBEsol+U single point (18 atoms, 4 k-points, spin-polarised, cell with vacuum): 20 s on 4 vCPUs (AMD EPYC).", "HSE06 single point (18 atoms, 6 k-points, spin-polarised, cell with vacuum): 36 s on 32 vCPUs (AMD EPYC).", "PBEsol+U single point, 4 runs (18 atoms, 8 k-points, spin-polarised): 7 to 17 s each on 4 vCPUs, summing to 54 s.", "PBEsol+U search for the lowest filling of the orbitals (18 atoms, 8 k-points, spin-polarised, light settings): 49 s on 4 vCPUs (Intel Xeon Platinum 8488C).", "HSE06 single point with band energies, 2 runs (18 atoms, 48 k-points, spin-polarised): 91 s (bands at 14 k-points) and 91 s (bands at 15 k-points) on 32 vCPUs (AMD EPYC).", "r²SCAN+rVV10+SOC single point with band energies (18 atoms, 12 k-points, bands at 16 k-points, cell with vacuum): 92 s on 16 vCPUs (AMD EPYC).", "Together these used 18 vCPU-hours."]}}